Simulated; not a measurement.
{"formula": "Cs2SnI6", "space_group": "Fm-3m", "property": "the electronic and static permittivities, Born charges and optical vibrations at Γ", "method": {"name": "the dielectric response, starting from the crystal as relaxed in B3LYP", "program": "our DFT code", "run_in": "B3LYP", "as_run": ["Our DFT code calculated the response to a field and the vibrations at Γ by perturbation theory in B3LYP, for the relaxed crystal. The force constants come from a coarser k-mesh than usual, and are corrected by the change that r²SCAN shows between the two."], "by_quantity": ["birefringence: B3LYP, of the electrons alone, at long wavelengths; in size", "refractive index: B3LYP, of the electrons alone, at long wavelengths"], "in_general": "Perturbation theory gives the electronic permittivity and, except in most magnets, the Born charges. Where it can't take the ground state's functional, another stands in. Harmonic vibrations give the ions' part. Against measurements, r²SCAN's electronic permittivity was typically 5% off (HSE06's 2%), at worst 31% high or 66% low, and the top frequency 3%. Across 120 crystals, r²SCAN's static permittivity was typically 4% off below 20, and 21% above. Our DFT code gives the electrons' response and force constants. A repeat uses VASP. Our own scripts take slopes where runs give only forces or Berry phases, impose symmetry and sum rules, find the modes, and apply Gonze and Lee's formulas."}, "notes": ["Our DFT code calculated the response to a field and the vibrations at Γ by perturbation theory in B3LYP, for the relaxed crystal. The force constants come from a coarser k-mesh than usual, and are corrected by the change that r²SCAN shows between the two."], "caution": "Some of these results are doubtful; see the notes after them.", "structure": {"cell": {"a": 12.342}, "sites": [["Cs", "8c", 0.25, 0.25, 0.25], ["Sn", "4a", 0, 0, 0], ["I", "24e", 0.2367, 0, 0]], "relaxed_in": "B3LYP", "starting_structure": "a measured one from the Crystallography Open Database"}, "values": {"electronic_permittivity": 3.48, "static_permittivity": 11.3, "refractive_index": 1.866, "birefringence": 0, "lowest_optical_vibration_at_Γ_in_cm⁻¹": -9, "highest_vibration_at_Γ_without_the_longitudinal_shift_in_cm⁻¹": 147, "highest_vibration_at_Γ_with_the_longitudinal_shift_in_cm⁻¹": 162}, "notes_on_the_results": {"notes": ["Electronic permittivity ε∞, with the ions held: 3.48. Well below the gap and above the vibrations, the mean gives a refractive index of 1.866.", "Born charges in e, as means over directions: Cs +1.35, Sn +3.45, I −1.02 (principal values −1.66, −0.71 and −0.71).", "Static permittivity, with the ions free and the cell held: 11.3. Of the 7.84 that the ions add to the mean, 7.06 comes from the vibration at 23 cm⁻¹ (kinetic energy 77% Cs and 20% I) and 0.71 from that at 147 cm⁻¹ (72% Sn and 28% I). No mean frequency of the polar vibrations is given, since the lowest vibration came out imaginary.", "Optical vibrations at Γ, without the longitudinal shift, in cm⁻¹: 9i (×3), 23* (×3), 24 (×3), 43 (×3), 66 (×3), 78* (×3), 86 (×2), 115, 147* (×3). Those marked * are infrared-active. The lowest one's kinetic energy is 100% I, and the highest one's 72% Sn and 28% I. With the field that a long polar wave brings, the highest frequency in any direction is 162 cm⁻¹.", "The lowest frequency is too near zero to tell whether the crystal would distort, since for such a vibration a real one under 20 cm⁻¹ can't be told from an imaginary one."], "on_the_method": {"caveats": ["No mean frequency of the polar vibrations is given, since the lowest vibration came out imaginary.", "The lowest frequency is too near zero to tell whether the crystal would distort, since for such a vibration a real one under 20 cm⁻¹ can't be told from an imaginary one."]}}, "run_times": {"this_calculation": ["Our DFT code, B3LYP DFPT Γ-point phonons with their ground state (9 atoms, 3×3×3 k-mesh): 6.5 min on 32 vCPUs (Intel Xeon).", "Our DFT code, r²SCAN DFPT Γ-point phonons with their ground state, 2 runs (9 atoms): 27 s (3×3×3 k-mesh) and 61 s (5×5×5 k-mesh) on 16 vCPUs.", "Our DFT code, B3LYP single point (9 atoms, 16 k-points): 18 s on 16 vCPUs (Intel Xeon).", "Our DFT code, B3LYP DFPT permittivity and Born charges with their ground state, 2 runs (9 atoms): 83 s (16 k-points) and 5.5 min (4×4×4 k-mesh) on 32 vCPUs (Intel Xeon).", "Together these used 7.6 vCPU-hours."]}}